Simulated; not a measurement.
{"formula": "CsZnNpTe3", "space_group": "Cmcm", "property": "relaxed structure and formation energy", "method": {"name": "r²SCAN+rVV10", "program": "dft", "known_error": "On compounds of Pa to Cm in our tests, with or without rVV10, it missed over 50 measured formation enthalpies by 0.07 to 0.08 eV per atom and 147 volumes by 2.2% on average."}, "notes": ["A learned potential took the relaxation's first steps, and DFT finished it. No distortion of lower symmetry was looked for, except any that an order of spins or orbitals brings, so the crystal may be unstable against one.", "The values with spin–orbit coupling rest on a further run, with no atom moved and the spins started along c. All the others leave it out. With Pa to Cm we haven't tested the coupling's effect on the formation energy against measurement, and it can differ much between functionals and between programs.", "The hull is built from a list of measured and predicted phases of these elements, in the same method. Most of those were relaxed by a learned potential and then loosely by DFT, which in a few left the potential's cell as it was.", "In our tests the cohesive energies of Th to Cm missed by up to 1 eV per atom.", "A label such as Te1 counts that element's sites, in the structure's order.", "The formation energy is relative to bcc Cs, hcp Zn, α-Np and trigonal Te.", "Our list of phases has no other structure of this formula, so none was compared.", "A partly filled 5f shell has several states in r²SCAN, and a calculation can end in one that is up to 0.1 eV per atom above the lowest, with another gap and another ranking of the magnetic orders.", "The moments on neptunium are the spins alone, without the orbital moment, which opposes the spin and is usually as large or larger. The real moments on neptunium, and their order, may be quite different, or they may vanish.", "Neptunium has no stable isotope, so this crystal is radioactive.", "With moments on an open 5f shell, the gap in r²SCAN+rVV10 was typically one to two thirds of HSE06's in our tests, both without spin–orbit coupling, which may narrow them.", "With spin–orbit coupling a gap in r²SCAN+rVV10 is usually too narrow, so it needn't be nearer the real one than the gap without.", "r²SCAN+rVV10 can choose the wrong magnetic order, or give one to a crystal that really has none."], "caution": "Some of these results are doubtful; see the notes after them.", "values": {"formation_energy_eV_per_atom": -1.156, "energy_above_hull_meV_per_atom": 0, "cohesive_energy_eV_per_atom": 3.64, "band_gap_eV": 0.83, "gap_is_direct": false, "least_direct_gap_eV": 0.85, "density_g_per_cm3": 6.13, "volume_Å3_per_atom": 36.95, "magnetic_order": "ferromagnetic", "kind_of_order_is_decided_in_this_method": false, "net_moment_μB_per_formula_unit": 4.0, "formation_energy_with_spin_orbit_eV_per_atom": -1.115, "band_gap_with_spin_orbit_eV": 0.65, "dimensions_of_bonding": 3, "is_polar": false, "nearest_neighbours_Å": {"Zn–Te": 2.64, "Np–Te": 3.13, "Cs–Te": 3.81}, "neighbours": {"Cs": "8 Te (2 at 3.81, 4 at 3.84 and 2 at 4.20 Å)", "Zn": "4 Te (2 at 2.64 and 2 at 2.78 Å) [ZnTe₄ tetrahedron, angles 107 to 115°]", "Np": "6 Te (2 at 3.13 and 4 at 3.15 Å) [NpTe₆ octahedron]", "Te1": "2 Zn at 2.78 Å (107° apart), 2 Np at 3.13 Å and 2 Cs at 3.81 Å", "Te2": "1 Zn at 2.64 Å, 2 Np at 3.15 Å and 3 Cs (2 at 3.84 and 1 at 4.20 Å)"}, "shortest_distances_of_other_pairs_Å": {"Zn–Np": 3.78}, "lowest_mixture_of_other_formulas": null, "energy_above_that_mixture_meV_per_atom": null}, "structure": {"cell": {"a": 4.477, "b": 16.66, "c": 11.892}, "sites": [["Cs", "4c", 0, 0.2571, 0.25], ["Zn", "4c", 0, 0.541, 0.25], ["Np", "4a", 0, 0, 0], ["Te", "4c", 0, 0.9418, 0.25], ["Te", "8f", 0, 0.3744, 0.5626]], "relaxed_in": "r²SCAN+rVV10", "before_relaxation": {"source": "a calculated one from the Alexandria database", "space_group": "Cmcm", "cell": {"a": 4.492, "b": 17.294, "c": 11.852}, "sites": [["Cs", "4c", 0, 0.2536, 0.25], ["Zn", "4c", 0, 0.535, 0.25], ["Np", "4a", 0, 0, 0], ["Te", "4c", 0, 0.9397, 0.25], ["Te", "8f", 0, 0.3803, 0.562]]}}, "notes_on_the_results": {"notes": ["Through its 4 Te, Zn shares edges with 4 Np, and corners with 2 Zn (Zn–Te–Zn 107°). Through its 6 Te, Np shares edges with 4 Zn and 2 Np, and corners with 2 Np (Np–Te–Np 144°). That count leaves out Cs.", "The relaxed crystal is itself among the listed phases, one from Alexandria.", "The magnetic order is undecided, since the lowest states are too close to rank with confidence.", "The band gap is indirect, from Γ to the zone-boundary point k = (0, 1, 0). Both edges of the gap belong to the majority spin. The least direct gap within one spin lies at Γ. Here k is in the reciprocal axes of the conventional cell.", "Spin–orbit coupling changes the gap by at most a third, and on average narrows the direct gaps by under a third of the least one, so the bands are taken not to be inverted by it.", "A run with spin–orbit coupling can settle in several states, so it was started both afresh and from the saved density of a run without the coupling. The start from the density gives the values with the coupling, since it ended 199 meV per Np atom below the fresh start, which had a gap of 0.13 eV. These starts can't rule out a still lower state. Each run that read the density was on the DFT code, and its time includes a repeat of the run that saved it."]}, "run_times": {"relaxation_and_ground_state": ["The learned potential PET-OMat, first guess at the structure, which DFT may not use (12 atoms): 14 s on 4 vCPUs (AMD EPYC).", "r²SCAN+rVV10 single point (12 atoms, 24 k-points, spin-polarised): 5.8 min on 4 vCPUs (Intel Xeon).", "r²SCAN+rVV10 single point, 14 runs (spin-polarised): from 46 s (12 atoms, 81 k-points, light settings) to 5.9 min (48 atoms, 32 k-points, light settings) on 16 vCPUs (Intel Xeon), summing to 27 min.", "r²SCAN+rVV10 relaxation, 3 runs (spin-polarised): from 2.9 min (12 atoms, 120 k-points, 2 steps) to 4.8 min (24 atoms, 60 k-points, 2 steps) on 16 vCPUs (Intel Xeon), summing to 12 min.", "r²SCAN+rVV10 single point with band energies, 3 runs (12 atoms, spin-polarised): from 94 s (48 k-points, bands at 11 k-points) to 3.4 min (120 k-points, bands at 10 k-points) on 16 vCPUs (Intel Xeon), summing to 7.6 min.", "r²SCAN+rVV10+SOC single point with band energies, 4 runs (12 atoms, 48 k-points): from 13 min (bands at 11 k-points) to 27 min (with a search for the band edges over many further k-points) on 16 vCPUs (Intel Xeon), summing to 80 min.", "Together these used 34 vCPU-hours."]}}